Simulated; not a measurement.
{"formula": "CrSbS3", "space_group": "Pnma", "property": "infrared spectrum", "method": {"name": "r²SCAN+rVV10, from the harmonic vibrations at Γ and the Born charges, with those charges from Berry phases, and with the electronic permittivity in PBEsol+U (U = 2.8 eV on Cr)", "program": "dft", "known_error": "In our tests of r²SCAN on 200 measured infrared and Raman lines of 41 crystals, half of the frequencies were within 1.6% and nine in ten within 7%, soft ones worst, but no intensity was compared with a measurement; none of those tests was on a magnet."}, "notes": ["By symmetry, the optical modes are 10Ag + 5B1g + 10B2g + 5B3g, seen in Raman spectra alone; 9B1u + 4B2u + 9B3u, seen in infrared spectra alone; and 5Au, seen in neither.", "Only a few kinds of bond are examined in naming a mode's motion, so it may also stretch others.", "The lines are at their harmonic, transverse frequencies. Stability away from Γ wasn't calculated. Intensities are areas, averaged over directions and for a mole of the formula as it's written. A relative one has the largest as 100, and is null where symmetry forbids the line. Brackets give the direction of the field that is absorbed. Only the main shares of the kinetic energy are given.", "The values leave out spin–orbit coupling.", "The remaining notes are on the crystal's structure and ground state.", "Without a U, the gap in r²SCAN+rVV10 of a compound with moments on an open d shell can be several times too narrow.", "r²SCAN+rVV10 can choose the wrong magnetic order, or give one to a crystal that really has none."], "caution": "Some of these results are doubtful; see the notes after them.", "structure": {"cell": {"a": 8.773, "b": 3.632, "c": 12.758}, "sites": [["Cr", "4c", 0.157, 0.25, 0.0451], ["Sb", "4c", 0.0262, 0.25, 0.6623], ["S", "4c", 0.1719, 0.25, 0.4884], ["S", "4c", 0.2881, 0.25, 0.2122], ["S", "4c", 0.4997, 0.25, 0.606]], "relaxed_in": "r²SCAN+rVV10", "starting_structure": "a calculated one from the Materials Project"}, "values": {"infrared_active_lines": 22, "strongest_line_cm-1": 219, "its_intensity_km_per_mol": 355, "total_intensity_km_per_mol": 2213, "highest_polar_longitudinal_frequency_cm-1": 365, "lines": [{"frequency_cm-1": 48, "symmetry": "Au", "relative_intensity": null, "raman_active": false, "kinetic_energy": "Sb 56%, S 28%, Cr 15%"}, {"frequency_cm-1": 51, "symmetry": "B1u (∥ c)", "relative_intensity": 20, "raman_active": false, "kinetic_energy": "Sb 38%, S 37%, Cr 25%"}, {"frequency_cm-1": 56, "symmetry": "B3u (∥ a)", "relative_intensity": 0, "raman_active": false, "kinetic_energy": "Sb 87%"}, {"frequency_cm-1": 58, "symmetry": "B1u (∥ c)", "relative_intensity": 50, "raman_active": false, "kinetic_energy": "Sb 54%, S 29%, Cr 18%"}, {"frequency_cm-1": 59, "symmetry": "B1g", "relative_intensity": null, "raman_active": true, "kinetic_energy": "Sb 85%"}, {"frequency_cm-1": 65, "symmetry": "B3g", "relative_intensity": null, "raman_active": true, "kinetic_energy": "Sb 87%"}, {"frequency_cm-1": 69, "symmetry": "Ag", "relative_intensity": null, "raman_active": true, "kinetic_energy": "Sb 80%, S 19%"}, {"frequency_cm-1": 80, "symmetry": "Ag", "relative_intensity": null, "raman_active": true, "kinetic_energy": "Sb 85%"}, {"frequency_cm-1": 83, "symmetry": "B2g", "relative_intensity": null, "raman_active": true, "kinetic_energy": "Sb 81%, S 18%"}, {"frequency_cm-1": 96, "symmetry": "Au", "relative_intensity": null, "raman_active": false, "kinetic_energy": "S 36%, Sb 33%, Cr 31%"}, {"frequency_cm-1": 98, "symmetry": "B2u (∥ b)", "relative_intensity": 22, "raman_active": false, "kinetic_energy": "Sb 45%, S 29%, Cr 26%"}, {"frequency_cm-1": 98, "symmetry": "B2g", "relative_intensity": null, "raman_active": true, "kinetic_energy": "Sb 57%, S 31%"}, {"frequency_cm-1": 110, "symmetry": "B3u (∥ a)", "relative_intensity": 7, "raman_active": false, "kinetic_energy": "S 48%, Cr 46%"}, {"frequency_cm-1": 122, "symmetry": "B2g", "relative_intensity": null, "raman_active": true, "kinetic_energy": "S 36%, Cr 35%, Sb 29%"}, {"frequency_cm-1": 137, "symmetry": "Ag", "relative_intensity": null, "raman_active": true, "kinetic_energy": "Cr 51%, S 44%"}, {"frequency_cm-1": 142, "symmetry": "B1g", "relative_intensity": null, "raman_active": true, "kinetic_energy": "Cr 52%, S 43%"}, {"frequency_cm-1": 146, "symmetry": "B3g", "relative_intensity": null, "raman_active": true, "kinetic_energy": "Cr 55%, S 42%"}, {"frequency_cm-1": 149, "symmetry": "B3u (∥ a)", "relative_intensity": 6, "raman_active": false, "kinetic_energy": "S 39%, Sb 36%, Cr 25%"}, {"frequency_cm-1": 155, "symmetry": "B1u (∥ c)", "relative_intensity": 9, "raman_active": false, "kinetic_energy": "Sb 38%, S 37%, Cr 25%"}, {"frequency_cm-1": 204, "symmetry": "Ag", "relative_intensity": null, "raman_active": true, "kinetic_energy": "S 71%, Cr 20%"}, {"frequency_cm-1": 218, "symmetry": "Au", "relative_intensity": null, "raman_active": false, "kinetic_energy": "S 91%", "motion": "stretches Cr–S"}, {"frequency_cm-1": 219, "symmetry": "B2g", "relative_intensity": null, "raman_active": true, "kinetic_energy": "S 54%, Cr 40%"}, {"frequency_cm-1": 219, "symmetry": "B2u (∥ b)", "relative_intensity": 100, "raman_active": false, "kinetic_energy": "S 90%", "motion": "stretches Cr–S"}, {"frequency_cm-1": 235, "symmetry": "B3u (∥ a)", "relative_intensity": 0, "raman_active": false, "kinetic_energy": "S 91%", "motion": "stretches Sb–S"}, {"frequency_cm-1": 244, "symmetry": "B1g", "relative_intensity": null, "raman_active": true, "kinetic_energy": "S 97%", "motion": "stretches Cr–S"}, {"frequency_cm-1": 248, "symmetry": "B3g", "relative_intensity": null, "raman_active": true, "kinetic_energy": "S 97%", "motion": "stretches Cr–S"}, {"frequency_cm-1": 255, "symmetry": "Ag", "relative_intensity": null, "raman_active": true, "kinetic_energy": "S 97%", "motion": "stretches Cr–S"}, {"frequency_cm-1": 261, "symmetry": "B1u (∥ c)", "relative_intensity": 8, "raman_active": false, "kinetic_energy": "S 83%, Cr 15%", "motion": "stretches Cr–S"}, {"frequency_cm-1": 262, "symmetry": "B3u (∥ a)", "relative_intensity": 25, "raman_active": false, "kinetic_energy": "S 88%", "motion": "stretches Cr–S"}, {"frequency_cm-1": 266, "symmetry": "B1u (∥ c)", "relative_intensity": 7, "raman_active": false, "kinetic_energy": "S 94%"}, {"frequency_cm-1": 267, "symmetry": "B2u (∥ b)", "relative_intensity": 58, "raman_active": false, "kinetic_energy": "S 91%", "motion": "stretches Sb–S"}, {"frequency_cm-1": 268, "symmetry": "B3g", "relative_intensity": null, "raman_active": true, "kinetic_energy": "S 91%", "motion": "stretches Sb–S"}, {"frequency_cm-1": 269, "symmetry": "B2g", "relative_intensity": null, "raman_active": true, "kinetic_energy": "S 90%", "motion": "stretches Cr–S"}, {"frequency_cm-1": 270, "symmetry": "Au", "relative_intensity": null, "raman_active": false, "kinetic_energy": "S 92%", "motion": "stretches Sb–S"}, {"frequency_cm-1": 270, "symmetry": "B1g", "relative_intensity": null, "raman_active": true, "kinetic_energy": "S 91%", "motion": "stretches Sb–S"}, {"frequency_cm-1": 275, "symmetry": "B3u (∥ a)", "relative_intensity": 61, "raman_active": false, "kinetic_energy": "S 81%, Cr 17%", "motion": "stretches Cr–S"}, {"frequency_cm-1": 276, "symmetry": "B1u (∥ c)", "relative_intensity": 13, "raman_active": false, "kinetic_energy": "S 94%"}, {"frequency_cm-1": 291, "symmetry": "B2g", "relative_intensity": null, "raman_active": true, "kinetic_energy": "S 93%", "motion": "stretches Sb–S"}, {"frequency_cm-1": 291, "symmetry": "Ag", "relative_intensity": null, "raman_active": true, "kinetic_energy": "S 70%, Cr 27%", "motion": "stretches Sb–S"}, {"frequency_cm-1": 292, "symmetry": "B1g", "relative_intensity": null, "raman_active": true, "kinetic_energy": "S 56%, Cr 44%", "motion": "stretches Cr–S"}, {"frequency_cm-1": 293, "symmetry": "B3g", "relative_intensity": null, "raman_active": true, "kinetic_energy": "S 58%, Cr 41%", "motion": "stretches Cr–S"}, {"frequency_cm-1": 298, "symmetry": "Au", "relative_intensity": null, "raman_active": false, "kinetic_energy": "S 54%, Cr 46%", "motion": "stretches Cr–S"}, {"frequency_cm-1": 301, "symmetry": "B2u (∥ b)", "relative_intensity": 92, "raman_active": false, "kinetic_energy": "S 55%, Cr 45%", "motion": "stretches Cr–S"}, {"frequency_cm-1": 303, "symmetry": "Ag", "relative_intensity": null, "raman_active": true, "kinetic_energy": "S 54%, Cr 42%", "motion": "stretches Cr–S"}, {"frequency_cm-1": 305, "symmetry": "B2g", "relative_intensity": null, "raman_active": true, "kinetic_energy": "S 73%, Cr 27%", "motion": "stretches Cr–S"}, {"frequency_cm-1": 308, "symmetry": "B2g", "relative_intensity": null, "raman_active": true, "kinetic_energy": "S 72%, Cr 25%", "motion": "stretches Cr–S and Sb–S"}, {"frequency_cm-1": 318, "symmetry": "Ag", "relative_intensity": null, "raman_active": true, "kinetic_energy": "S 72%, Cr 28%", "motion": "stretches Cr–S"}, {"frequency_cm-1": 322, "symmetry": "B3u (∥ a)", "relative_intensity": 60, "raman_active": false, "kinetic_energy": "S 81%", "motion": "stretches Sb–S"}, {"frequency_cm-1": 323, "symmetry": "B1u (∥ c)", "relative_intensity": 19, "raman_active": false, "kinetic_energy": "S 73%, Cr 19%", "motion": "stretches Sb–S and Cr–S"}, {"frequency_cm-1": 323, "symmetry": "Ag", "relative_intensity": null, "raman_active": true, "kinetic_energy": "S 94%", "motion": "stretches Sb–S and Cr–S"}, {"frequency_cm-1": 327, "symmetry": "B2g", "relative_intensity": null, "raman_active": true, "kinetic_energy": "S 69%, Cr 19%", "motion": "stretches Sb–S and Cr–S"}, {"frequency_cm-1": 332, "symmetry": "Ag", "relative_intensity": null, "raman_active": true, "kinetic_energy": "S 68%, Cr 23%", "motion": "stretches Sb–S and Cr–S"}, {"frequency_cm-1": 332, "symmetry": "B1u (∥ c)", "relative_intensity": 26, "raman_active": false, "kinetic_energy": "S 54%, Cr 45%", "motion": "stretches Cr–S"}, {"frequency_cm-1": 339, "symmetry": "B3u (∥ a)", "relative_intensity": 8, "raman_active": false, "kinetic_energy": "S 67%, Cr 29%", "motion": "stretches Cr–S"}, {"frequency_cm-1": 350, "symmetry": "B2g", "relative_intensity": null, "raman_active": true, "kinetic_energy": "S 64%, Cr 32%", "motion": "stretches Cr–S and Sb–S"}, {"frequency_cm-1": 355, "symmetry": "B1u (∥ c)", "relative_intensity": 29, "raman_active": false, "kinetic_energy": "S 63%, Cr 28%", "motion": "stretches Cr–S"}, {"frequency_cm-1": 360, "symmetry": "B3u (∥ a)", "relative_intensity": 3, "raman_active": false, "kinetic_energy": "S 56%, Cr 41%", "motion": "stretches Cr–S"}]}, "ground_state": {"method": "r²SCAN+rVV10", "program": "dft", "energy_above_hull_meV_per_atom": 0, "magnetic_order": "ferromagnetic"}, "notes_on_the_results": {"notes": ["HSE06 gave no electronic permittivity. The response to a field didn't converge with the k-points of our usual mesh, and no finer one was run. So PBEsol stood in for HSE06, with a U of 2.8 eV on Cr. In our tests PBEsol+U's value was 8 to 34% above HSE06's in seven magnets, and 81% in one with a narrow gap, so it doesn't compare well with another crystal's in HSE06.", "The second strongest line, at 301 cm⁻¹, is 92% as strong as the strongest, so a small error could make them change places.", "The Born charges, as means over directions and each element's atoms, are 2.34 for Cr, 4.16 for Sb and −2.17 for S. A line's dipole needn't follow from the mean Born charges, since their principal values run from 0.58 to 3.32 for Cr, from 2.96 to 5.25 for Sb and from −3.04 to −1.31 for S."]}, "run_times": {"this_property": ["r²SCAN+rVV10 finite-difference Γ-point phonons with their ground state, 2 runs (20 atoms, spin-polarised): 11 min (60 k-points) and 33 min (240 k-points) on 16 vCPUs (AMD EPYC).", "r²SCAN+rVV10 single point with Berry-phase polarisation, 21 runs (20 atoms, 150 k-points, spin-polarised): 1.9 to 5.9 min each on 16 vCPUs (AMD EPYC), summing to 84 min.", "HSE06 single point (20 atoms, 20 k-points, spin-polarised): 49 s on 16 vCPUs (AMD EPYC).", "HSE06 DFPT permittivity and Born charges with their ground state (20 atoms, 20 k-points, spin-polarised): 49 min on 32 vCPUs (AMD EPYC).", "PBEsol+U single point, 2 runs (20 atoms, spin-polarised): 16 s (30 k-points) and 30 s (84 k-points) on 4 vCPUs (AMD EPYC).", "PBEsol+U single point with band energies, 4 runs (20 atoms, 84 k-points, spin-polarised): from 17 s (bands at 37 k-points) to 29 s (bands at 98 k-points) on 16 vCPUs (AMD EPYC), summing to 84 s.", "PBEsol+U DFPT permittivity and Born charges with their ground state (20 atoms, 60 k-points, 864-point k-mesh for the field's response in a reduced basis, spin-polarised): 6.2 min on 32 vCPUs (AMD EPYC).", "Together these used 64 vCPU-hours."]}}